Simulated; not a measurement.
{"formula": "FrNi(SeO4)2", "space_group": "P-1", "property": "refractive index and optical absorption", "method": {"name": "r²SCAN+U by independent particles, moved to HSE06's gap, without excitons, local fields, phonons or spin–orbit coupling", "program": "dft", "known_error": "We have no test on magnets, and in our tests on 54 other crystals with direct gaps over 1.2 eV, it missed the refractive index measured below the gap by 3% on average."}, "notes": ["The onsets share the error of HSE06's gap. In our tests on 44 magnetic insulators of 3d metals, HSE06 missed the measured gap, mostly an edge of absorption, by 0.7 eV on average, and was usually too wide.", "The remaining notes are on the crystal's structure and ground state.", "Nearly all the compounds of Fr from which the hull is built are copies of like elements' compounds, so a missing competing phase is likelier than usual.", "In our tests on oxides, the gap in r²SCAN with a U missed measured ones by 0.5 eV on average, and was about as often too wide as too narrow.", "r²SCAN+U can choose the wrong magnetic order, or give one to a crystal that really has none."], "caution": "Some of these results are doubtful; see the notes after them.", "values": {"refractive_index_at_long_wavelengths": 1.91, "electronic_permittivity": 3.66, "refractive_index_at_589_nm": 2.11, "refractive_index_at_589_nm_by_polarisation": {"at 53° from b": 1.83, "at 46° from c": 2.21, "at 23° from a": 2.26}, "birefringence_at_long_wavelengths": 0.232, "birefringence_at_589_nm": 0.431, "abbe_number": null, "onset_of_direct_absorption_at_1_per_μm_eV": 2.31, "onset_above_band_gap_eV": 0.1, "onset_of_direct_absorption_at_10_per_μm_eV": 2.54, "direct_absorption_at_589_nm_per_μm": 0, "efficiency_of_an_ideal_solar_cell_0.5_μm_thick_by_direct_absorption_percent": 13.7}, "structure": {"cell": {"a": 4.843, "b": 4.917, "c": 9.747, "alpha": 89.72, "beta": 75.94, "gamma": 61.76}, "sites": [["Fr", "1a", 0, 0, 0], ["Ni", "1g", 0, 0.5, 0.5], ["Se", "2i", 0.462, 0.7654, 0.3231], ["O", "2i", 0.1116, 0.7547, 0.3776], ["O", "2i", 0.2438, 0.5248, 0.6208], ["O", "2i", 0.4052, 0.1103, 0.3715], ["O", "2i", 0.4267, 0.3063, 0.8498]], "relaxed_in": "r²SCAN+U (U = 2.4 eV on Ni)", "starting_structure": "a guess, made by putting other elements into another crystal's structure, with its cell estimated from like compounds, by learned potentials and a fit to DFT's volumes"}, "ground_state": {"method": "r²SCAN+U", "program": "dft", "energy_above_hull_meV_per_atom": 58, "magnetic_order": "antiferromagnetic", "kind_of_order_is_decided_in_this_method": false}, "notes_on_the_results": {"notes": ["Every transition is moved up by 1.43 eV, which makes the least direct gap 2.29 eV, as in HSE06. The band gap in HSE06 is 2.21 eV, and without phonons nothing is absorbed between the two.", "The transition across r²SCAN+U's least direct gap is forbidden or nearly so: its Kane energy 2|p|²/m is under 0.01 eV. No transition at that point up to 3.0 eV higher has a mean Kane energy of 1 eV.", "Some polarisation reaches 1 per μm at 2.29 eV, and at 2.54 eV all of them do, a spread of 0.25 eV. The first polarisation lies at 56° from b and the last at 51° from b, 29° apart. In between, the strongest absorption falls back to 0.17 per μm, at 2.46 eV.", "Up to 9 eV, the mean ε₂, smoothed by 0.1 eV, has 7 peaks, of which the lowest in energy and the most prominent are 2.9 at 2.7 eV, 2.1 at 3.7 eV, 1.4 at 5.1 eV and 2.1 at 7.3 eV.", "The mean index rises by 0.6611 from 656 to 486 nm, for an Abbe number of 1.7, which doesn't count, since the crystal absorbs at or near those wavelengths.", "Sunlight (AM1.5G) offers 10.4 mA/cm² above the band gap of 2.21 eV, of which a film 500 nm thick on a mirror, with no reflection at its front, absorbs 7.8 by direct transitions. With only the radiative loss of a perfect absorber with that gap, a film's efficiency would be 13.7%. That is as uncertain as the absorption near the edge.", "The shift exceeds the gap that it corrects, so the strength of the absorption near the edge is uncertain. Where that absorption is strong, the index is uncertain too, even at long wavelengths. In a magnet one shift for all transitions is crude, and those within an ion's own shell, which colour many such crystals, are missing.", "The remaining notes are on the crystal's structure and ground state.", "The crystal's relaxation began in space group R-3 with 12 atoms in the primitive cell, and didn't keep that symmetry.", "The magnetic order is undecided, since the lowest states are too close to rank with confidence."]}, "run_times": {"this_property": ["HSE06 single point with band energies (24 atoms, 12 k-points, bands at 4 k-points, spin-polarised): 66 s on 32 vCPUs (Intel Xeon).", "r²SCAN+U single point with independent-particle optics, 2 runs (24 atoms, 112 k-points, spin-polarised): 2.6 min (1 k-point for the optics, 42 empty bands) and 51 min (90 empty bands, k·p interpolation between the k-points) on 16 vCPUs (Intel Xeon).", "Together these used 15 vCPU-hours."]}}